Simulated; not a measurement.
{"formula": "BaTiSi3O9", "space_group": "P-6c2", "property": "the elastic constants, and the bulk, shear and Young's moduli, in a hybrid", "method": {"name": "small strains in a hybrid, starting from the crystal as relaxed in PBE0", "program": "dft", "run_in": "PBE0", "as_run": ["The DFT code strained the relaxed crystal in PBE0. Its stresses are corrected for a coarse k-mesh by runs of r²SCAN."], "in_general": "The crystal is strained slightly along each independent direction, in the hybrid that relaxed it and its own magnetic order. Each cell's atoms are relaxed on a coarse k-mesh, and r²SCAN's change of stress on a fine one corrects for that, except in a magnetic or correlated insulator, or where a strain nearly closes r²SCAN's gap. The moduli are Hill's means at 0 K. The DFT code relaxes the crystal and each strained cell's atoms, and gives the stresses. Our own scripts combine them and fit the constants."}, "notes": ["The DFT code strained the relaxed crystal in PBE0. Its stresses are corrected for a coarse k-mesh by runs of r²SCAN."], "structure": {"cell": {"a": 6.649, "c": 9.784}, "sites": [["Ba", "2a", 0, 0, 0], ["Ti", "2c", "1/3", "2/3", 0], ["Si", "6k", 0.4486, 0.0442, 0.25], ["O", "6k", 0.4126, 0.2716, 0.25], ["O", "12l", 0.0971, 0.4221, 0.113]], "relaxed_in": "PBE0", "starting_structure": "a measured one from the Crystallography Open Database"}, "values": {"bulk_modulus_in_GPa": 120, "shear_modulus_in_GPa": 63, "Young's_modulus_in_GPa": 160}, "notes_on_the_results": {"notes": ["Elastic constants in GPa (atoms relaxed under strains of about 1%, x along a and y in the plane of a and b): C₁₁ = 196, C₁₂ = 67.3, C₁₃ = 82.7, C₃₃ = 228, C₄₄ = 60.3.", "A polycrystal, by Hill's mean: bulk modulus 120 GPa, shear modulus 62.7 GPa, Young's modulus 160 GPa, Poisson's ratio 0.28.", "Held at PBE0's lattice and not its own, and with its atoms relaxed, r²SCAN gives a bulk modulus of 122 GPa and a shear modulus of 61.6 GPa."]}, "run_times": {"this_calculation": ["r²SCAN relaxation in a fixed cell for the elastic constants, 5 runs (28 atoms, 75 k-points): from 14 s (5 steps) to 31 s (6 steps) on 16 vCPUs (AMD EPYC), summing to 1.7 min.", "PBE0 relaxation in a fixed cell for the elastic constants, 4 runs (28 atoms, 18 k-points): from 27 s (2 steps) to 57 s (4 steps) on 16 vCPUs (AMD EPYC), summing to 2.6 min.", "r²SCAN single point for the elastic constants, 6 runs (28 atoms): from 10 s (18 k-points) to 15 s (75 k-points) on 4 vCPUs (AMD EPYC), summing to 75 s.", "r²SCAN single point for the elastic constants, 2 runs (28 atoms, 75 k-points): 9 to 11 s each on 16 vCPUs (AMD EPYC).", "Together these used 80 vCPU-minutes."]}}